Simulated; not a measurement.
{"formula": "SrMgSn", "space_group": "Pnma", "property": "core-level binding energy in X-ray photoemission", "of": {"line": "Mg 2p3/2"}, "method": {"name": "HSE06 without the valence electrons' spin–orbit coupling, with a core electron lifted to the Fermi level on one atom in a supercell of 48 atoms, and the valence electrons relaxed (ΔSCF)", "program": "dft", "known_error": "In our tests without moments, this calculation in HSE06 missed 25 measured lines of B to Ti by 0.45 eV on average, mostly on the low side."}, "notes": ["The energies are the calculation's own, with no measured line to set their scale. In the supercell, the DFT code's search for a lower state of the electrons was off. Satellites, vibrations and surfaces are left out."], "caution": "Some of these results are doubtful; see the notes after them.", "values": {"binding_energy_from_the_fermi_level_eV": 50.4, "counted_from": "the Fermi level"}, "structure": {"cell": {"a": 8.209, "b": 4.888, "c": 8.856}, "sites": [["Sr", "4c", 0.0109, 0.25, 0.1895], ["Mg", "4c", 0.1474, 0.25, 0.5678], ["Sn", "4c", 0.2788, 0.25, 0.8931]], "relaxed_in": "r²SCAN", "starting_structure": "a measured one from the Crystallography Open Database"}, "ground_state": {"method": "r²SCAN", "program": "dft", "energy_above_hull_meV_per_atom": 0, "magnetic_order": "none"}, "notes_on_the_results": {"notes": ["The crystal has few states at the Fermi level, so the lifted electron may raise that level in the supercell, and the energy with it. In r²SCAN such crystals' lines lay up to 0.8 eV above those with the electron taken out.", "The same calculation in plain r²SCAN gives 51.71 eV. Part of that difference is the core's own, and alike in all of the element's crystals.", "Its levels on this calculation's k-points leave a gap of 0.3 eV, above which the hole's electron has to lie, so the energies may be too high.", "The remaining notes are on the crystal's structure and ground state.", "The ground state's bands, in r²SCAN, touch or overlap only slightly, and that functional can close a real gap."]}, "run_times": {"this_property": ["HSE06 single point (12 atoms, 64 k-points): 43 s on 16 vCPUs (AMD EPYC).", "HSE06 ΔSCF core-level binding energy from a ground state and a spin-polarised core-hole run (48 atoms, 16 k-points): 40 min on 32 vCPUs (AMD EPYC).", "r²SCAN single point (12 atoms, 64 k-points): 7 s on 4 vCPUs (AMD EPYC).", "r²SCAN ΔSCF core-level binding energy from a ground state and a spin-polarised core-hole run (48 atoms, 16 k-points): 2.2 min on 16 vCPUs (AMD EPYC).", "Together these used 22 vCPU-hours."]}}